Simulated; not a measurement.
{"formula": "LuScN2", "space_group": "R-3m", "property": "band gap", "method": {"name": "HSE06, without phonons or spin–orbit coupling, but for the values that name the coupling", "program": "dft", "known_error": "In our tests on 27 semiconductors to which it gave under 1 eV, HSE06 missed the measured gap by 0.2 eV on average."}, "notes": ["Coordinates of k are in the reciprocal axes of the conventional cell."], "structure": {"cell": {"a": 3.268, "c": 15.996}, "sites": [["Lu", "3a", 0, 0, 0], ["Sc", "3b", 0, 0, 0.5], ["N", "6c", 0, 0, 0.2473]], "relaxed_in": "r²SCAN", "starting_structure": "a calculated one, made by putting other elements into a structure from the Materials Project or the Crystallography Open Database and relaxing it with the learned potential PET-OMat"}, "values": {"band_gap_eV": 0.83, "gap_type": "indirect", "valence_top_at": "Γ", "conduction_bottom_at": "zone-boundary point k = (0, 0.5, 1)", "least_direct_gap_eV": 1.73, "least_direct_gap_at": "zone-boundary point k = (0, 0.5, 1)", "band_gap_with_spin_orbit_eV": 0.8}, "ground_state": {"method": "r²SCAN", "program": "dft", "energy_above_hull_meV_per_atom": 22, "band_gap_eV": 0.2, "magnetic_order": "none"}, "notes_on_the_results": {"notes": ["The gap with spin–orbit coupling is HSE06's, less the 0.03 eV that the coupling takes from the gap in r²SCAN on this structure."]}, "run_times": {"this_property": ["HSE06 single point (4 atoms, 256 k-points): 7 s on 16 vCPUs (Intel Xeon).", "r²SCAN+SOC single point with band energies (4 atoms, 256 k-points, with a search for the band edges over many further k-points): 9 s on 4 vCPUs (Intel Xeon).", "Together these used 2.5 vCPU-minutes.", "Of these, the runs added for a study of the band edges with spin–orbit coupling (methods run: r²SCAN+SOC) used 36 vCPU-seconds.", "A calculation may also rest on runs that weren't added for it."]}}